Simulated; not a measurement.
{"formula": "BiInTe2", "space_group": "R3m", "property": "point defect", "of": {"defect": "Pb on Bi's site"}, "method": {"name": "HSE06 supercell at one k-point, with the atoms held where r²SCAN+rVV10 left them after a search in PBEsol, and corrected for its size", "program": "VASP 6.6.1, with our DFT code for the band gap and the permittivities, and pydefect 0.10.1 for the correction", "known_error": "Only two deep acceptors' levels were checked, which were 0.06 and 0.13 eV deeper than measured; those tests had no host whose gap r²SCAN closes."}, "notes": ["Charges from +1 to −1 were calculated, in a supercell of 48 atoms whose images lie 12.3 Å apart. There, at one mean-value k-point, away from Γ, VASP relaxed eight defect structures with PBEsol, and then, with r²SCAN+rVV10, the best at each charge that the defect held. A relaxation stops, often at its first step in the second functional, once it is predicted to gain under 4 meV more in the first or 8 meV in the second, and that gain is counted. One that runs out of steps may have up to 50 meV left. The size correction (after Kumagai and Oba) uses a static permittivity of 74 to 154 by axis, from our DFT code's perturbation theory with r²SCAN. That functional gives this crystal next to no gap, so the permittivity is a rough one, from a coarse k-mesh that avoids the points of high symmetry.", "Spin–orbit coupling is left out, and could move a level in the 6p shell of Pb by half an eV or more, though hardly one in its 6s shell.", "A shallow level's depth isn't the hybrid's own, since the model takes its mass and permittivity from the study in r²SCAN."], "caution": "Some of these results are doubtful; see the notes after them.", "structure": {"cell": {"a": 4.412, "c": 24.324}, "sites": [["Bi", "3a", 0, 0, 0], ["In", "3a", 0, 0, 0.1724], ["Te", "3a", 0, 0, 0.4075], ["Te", "3a", 0, 0, 0.5879]], "relaxed_in": "r²SCAN+rVV10", "starting_structure": "a calculated one from the Alexandria database"}, "values": {"host_band_gap_eV": 0.15, "stable_charges": [0, -1], "transition_levels": [{"charges": "0/-1", "above_valence_band_eV": 0.0, "below_conduction_band_eV": 0.15, "kind": "shallow acceptor"}]}, "ground_state": {"method": "r²SCAN+rVV10", "program": "our DFT code", "energy_above_hull_meV_per_atom": 90, "magnetic_order": "none"}, "notes_on_the_results": {"notes": ["The perfect crystal gains by a distortion that a defect or a carrier set off in another calculation, so it is probably unstable at 0 K, and these numbers are for the undistorted form.", "VASP then ran HSE06 on two of the defect's structures and on the perfect cell, with the atoms held. Those are the states that were stable in r²SCAN or might become so, and the hybrid hasn't tested any other charge. The valence-band top is the perfect cell's highest level, moved by r²SCAN's step from its k-point to the true top, and the gap of 0.1 eV is HSE06's by our DFT code. Spin–orbit coupling is left out, and may narrow that gap by up to about 1 eV.", "As the Fermi level rises through the gap, the defect's charge goes from 0 to −1. (0/−1) is shallow: no deeper state of its hole was found, and a hydrogen-like model with a calculated band mass of 0.11 free-electron masses binds it by under 0.01 eV. No positive state was found to be stable in the gap.", "Counting from the valence-band top, the study from r²SCAN+rVV10's energies, in the same gap, has (0/−1) shallow, under 0.01 eV from the valence-band top by a hydrogen-like model.", "At a charge of −1, it has 6 Te at 3.21 to 3.31 Å, where Bi had 6 Te at 3.12 to 3.19 Å.", "In HSE06 some of the charge is in a band at a charge of 0, so that state is left out.", "These further numbers aren't settled. A state at a charge of 0 isn't counted, since some of the charge is in a band. If it is counted, then by HSE06's own states, at 0 and −1, (0/−1) lies 0.30 eV inside the valence band. The energy of so spread a hole depends on the cell. At its one k-point, the perfect crystal's highest filled level lies 0.43 eV below the valence-band top, and the hole gains up to 0.08 eV by exchange with itself.", "With so narrow a gap in r²SCAN the bands are far from parabolic, so the band mass is rough, and so is a shallow level's depth. Only the nearest neighbours are listed, so longer bonds may be left out.", "In r²SCAN+rVV10 the crystal's bands meet or nearly do, so its step to the valence-band top is rough.", "The remaining notes are on the crystal's structure and ground state.", "Another structure of this formula, one built by analogy with a form of TlBiTe₂, in space group R-3m, lies 45 meV per atom below the crystal.", "The ground state's bands, in r²SCAN+rVV10, touch or overlap only slightly, and that functional can close a real gap."]}, "run_times": {"this_property": ["Our DFT code, r²SCAN single point, 2 runs (4 atoms): 5 s (75 k-points) and 28 s (1,728 k-points) on 4 vCPUs (AMD EPYC).", "Our DFT code, r²SCAN single point with band energies, 3 runs (4 atoms): from 10 s (392 k-points, bands at 11 k-points) to 20 s (392 k-points, bands at 181 k-points) on 4 vCPUs, summing to 42 s.", "Our DFT code, r²SCAN single point with band energies (4 atoms, 392 k-points, bands at 612 k-points): 17 s on 16 vCPUs (AMD EPYC).", "Our DFT code, HSE06 single point with band energies, 3 runs (4 atoms, 108 k-points): from 23 s (bands at 3 k-points) to 55 s (bands at 6 k-points) on 16 vCPUs (Intel Xeon), summing to 1.9 min.", "Our DFT code, r²SCAN DFPT permittivity and Born charges with their ground state (4 atoms, 64 k-points): 2.5 min on 4 vCPUs (Intel Xeon).", "Our DFT code, r²SCAN DFPT Γ-point phonons with their ground state (4 atoms, 64 k-points): 5.5 min on 4 vCPUs (Intel Xeon).", "pydefect, finite-size charge corrections, 8 runs: 2 to 3 s each on 4 vCPUs (Intel Xeon), summing to 17 s.", "Its runs, timed or not, include those on the perfect crystal, and the semilocal search for the defect's structures."]}}